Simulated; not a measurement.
{"formula": "Mn4Si7", "space_group": "P-4c2", "property": "pair of antisites", "of": {"defect": "Mn and Si on each other's sites", "charge": 0}, "method": {"name": "r²SCAN supercell, relaxed in a fixed cell", "program": "dft", "known_error": "It wasn't checked against measurement; in our tests larger cells changed it by up to 0.52 eV, and may change it by more where the two atoms aren't neighbours or leave their sites."}, "notes": ["Those differ slightly, which adds to the error of any difference between the runs, and can by itself fail a check.", "Two nearby atoms of unlike elements, from among Mn and Si, were exchanged in a ferrimagnetic supercell of 176 atoms that repeats every 10.9 Å, and all atoms were relaxed in the fixed cell.", "Only the neutral defect was calculated, though in a crystal with a gap a charged one may cost less.", "An element's sites are numbered in the order in which the structure lists them.", "The remaining notes are on the crystal's structure and ground state.", "A real form can lie above another if it is made at high pressure or temperature. DFT can also misrank two forms, as r²SCAN puts rutile above anatase, and hcp Co above bcc.", "In an intermetallic compound, boride, carbide or silicide of a transition metal, the gap in r²SCAN can be too wide as well as too narrow.", "r²SCAN can choose the wrong magnetic order, or give one to a crystal that really has none."], "values": {"energy_to_exchange_two_nearby_atoms_eV": 4.07}, "structure": {"cell": {"a": 5.463, "c": 17.193}, "sites": [["Mn", "2a", 0, 0, 0.25], ["Mn", "2c", 0, 0, 0], ["Mn", "4h", 0.5, 0.5, 0.1303], ["Mn", "4i", 0, 0.5, 0.0651], ["Mn", "4i", 0, 0.5, 0.3086], ["Si", "4e", 0.3339, 0.3339, 0.25], ["Si", "8j", 0.1593, 0.3219, 0.6827], ["Si", "8j", 0.1561, 0.1977, 0.3868], ["Si", "8j", 0.2282, 0.3462, 0.9604]], "relaxed_in": "r²SCAN", "starting_structure": "a measured one from the Crystallography Open Database"}, "ground_state": {"method": "r²SCAN", "program": "dft", "energy_above_hull_meV_per_atom": 18, "magnetic_order": "ferrimagnetic"}, "notes_on_the_results": {"notes": ["The cheapest pair is Mn4–Si3 (2.32 Å), whose exchange takes 4.07 eV.", "The mean distance to the atoms that were nearest to each site goes from 2.38 to 2.59 Å with Si on Mn4's site (7 Si and 1 Mn, which end at 2.27 to 3.31 Å) and from 2.40 to 2.46 Å with Mn on Si3's site (3 Mn and 2 Si, which end at 2.28 to 2.58 Å). Those atoms are each site's nearest before the swap, and needn't be so afterwards. The distances that shorten by 0.4 Å or more, to under 3.6 Å, are 2 Mn–Si from 2.98 to 2.45 Å, 1 Mn–Si from 3.38 to 2.79 Å, 1 Si–Si from 3.01 to 2.51 Å, 2 Mn–Si from 3.38 to 2.97 Å, 1 Si–Si from 3.41 to 2.83 Å, 1 Si–Si from 3.25 to 2.85 Å and 4 more, which may include new bonds. In all, 2 Si move by 0.7 to 0.8 Å.", "The exchanged atoms' moments: Mn +2.7 μB, against +0.5 on its own site. Each is counted in a sphere whose size follows the atom's shortest bond, so part of a change can come from that. It has a net moment of 2.00 μB. The crystal's gap in r²SCAN is 1.00 eV, and the swap leaves 1.0 empty states in it, about 0.7 eV above the valence band. Further empty levels lie down to about 0.2 eV under the conduction band, and its filled levels lie up to about 0.2 eV above the valence band.", "A learned potential (PET-OMat) gave DFT its first guesses. It also pushed the atoms around this pair to look for other minima, and the lowest that it reached in that way led DFT to a higher form. Also relaxed: Mn2–Si4 (2.37 Å), at the same energy; Mn1–Si2 (2.28 Å) from a pushed guess, at the same energy; Mn2–Si3 (2.38 Å) from its first guess, 0.07 eV higher; Mn5–Si3 (2.29 Å), 0.10 eV higher; Mn3–Si4 (2.31 Å), 0.14 eV higher; Mn3–Si2 (2.29 Å), 0.18 eV higher; Mn5–Si1 (2.27 Å) from its first guess, 0.18 eV higher; Mn4–Si4 (2.44 Å), 0.20 eV higher; Mn3–Si3 (2.52 Å), 0.20 eV higher; Mn5–Si2 (2.57 Å), 0.20 eV higher; Mn4–Si4 (2.34 Å), 0.24 eV higher; Mn2–Si3 (2.38 Å) from a pushed guess, 0.24 eV higher; and 7 more. Further pairs were relaxed only with that potential, which puts Mn4–Si1 (3.78 Å), Mn5–Si4 (3.01 Å), Mn1–Si4 (4.27 Å) and 2 more higher, though it can misrank them, but can't rule out Mn1–Si3 (2.73 Å).", "The remaining notes are on the crystal's structure and ground state.", "The crystal lies 18 meV per atom above another structure of this formula, one from our own calculations in space group C2/m."]}, "run_times": {"this_property": ["Choice of a supercell: 1 s on 16 vCPUs (Intel Xeon).", "The learned potential PET-OMat, relaxations of a supercell with an antisite pair (176 atoms, 22 defect positions): 6.1 min on 16 vCPUs (AMD EPYC).", "r²SCAN relaxation in a fixed cell, 26 runs (176 atoms, 4 k-points, spin-polarised): from 3.2 min (5 steps) to 21 min (25 steps) on 16 vCPUs, summing to 4.0 h.", "r²SCAN single point, 33 runs (spin-polarised): from 35 s (44 atoms, 32 k-points) to 7.4 min (176 atoms, 8 k-points) on 16 vCPUs, summing to 2.2 h.", "r²SCAN single point (44 atoms, 16 k-points, spin-polarised): 74 s on 4 vCPUs (AMD EPYC).", "r²SCAN single point (176 atoms, 4 k-points, spin-polarised): 30 min on 16 vCPUs (AMD EPYC).", "Together these used 109 vCPU-hours.", "Its runs, timed or not, include those on the perfect crystal."]}}